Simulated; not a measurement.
{"formula": "SrCa2B18", "space_group": "P4/mmm", "property": "relaxed structure and formation energy", "method": {"name": "r²SCAN", "program": "dft", "known_error": "On alloys and other crystals with few anions or none in our tests, it missed measured formation enthalpies by 0.05 eV per atom and volumes by 1.5% on average. Its competing phases and elements may have used any of our builds. Put on one zero, their energies agreed within 0.13 meV per atom in nine of ten, but about one magnetic run in fifty ended in another state."}, "notes": ["A learned potential took the relaxation's first steps, and DFT finished it. No distortion of lower symmetry was looked for, except any that an order of spins or orbitals brings, so the crystal may be unstable against one.", "The hull is built from a list of measured and predicted phases of these elements, in the same method. Most of those were relaxed by a learned potential and then loosely by DFT, which in a few left the potential's cell as it was.", "A label such as B1 counts that element's sites, in the structure's order.", "The formation energy is relative to fcc Sr (ferromagnetic in r²SCAN, unlike the real metal; the moments lower that metal by about 8 meV per Sr atom), fcc Ca and α-rhombohedral B.", "Our list of phases has no other structure of this formula, so none was compared."], "caution": "Some of these results are doubtful; see the notes after them.", "structure": {"cell": {"a": 4.155, "c": 12.463}, "sites": [["Sr", "1a", 0, 0, 0], ["Ca", "2g", 0, 0, 0.3341], ["B", "2h", 0.5, 0.5, 0.0684], ["B", "2h", 0.5, 0.5, 0.267], ["B", "2h", 0.5, 0.5, 0.4011], ["B", "4o", 0.2022, 0.5, 0.5], ["B", "8t", 0.2025, 0.5, 0.1683]], "relaxed_in": "r²SCAN", "before_relaxation": {"source": "a guess, made by putting other elements into another crystal's structure, and relaxing or resizing it with learned potentials", "space_group": "P4/mmm", "cell": {"a": 4.147, "c": 12.444}, "sites": [["Sr", "1a", 0, 0, 0], ["Ca", "2g", 0, 0, 0.3345], ["B", "2h", 0.5, 0.5, 0.0686], ["B", "2h", 0.5, 0.5, 0.2672], ["B", "2h", 0.5, 0.5, 0.401], ["B", "4o", 0.2021, 0.5, 0.5], ["B", "8t", 0.2024, 0.5, 0.1685]]}}, "values": {"formation_energy_eV_per_atom": -0.493, "energy_above_hull_meV_per_atom": 0, "cohesive_energy_eV_per_atom": 6.08, "band_gap_eV": 0.0, "states_at_fermi_level_per_eV_per_atom": 0.013, "unenhanced_sommerfeld_coefficient_mJ_per_K2_per_mol_of_atoms": 0.03, "density_g_per_cm3": 2.8, "volume_Å3_per_atom": 10.24, "magnetic_order": "none", "dimensions_of_bonding": 3, "is_polar": false, "nearest_neighbours_Å": {"B–B": 1.67, "Ca–B": 3.05, "Sr–B": 3.06}, "neighbours": {"Sr": "24 B (8 at 3.06 and 16 at 3.07 Å)", "Ca": "24 B at 3.05 Å", "B1": "5 B (1 at 1.71 and 4 at 1.75 Å) and 4 Sr at 3.06 Å", "B2, B3 and B4": "5 B at 1.67 to 1.75 Å and 4 Ca at 3.05 Å", "B5": "5 B (1 at 1.68, 1 at 1.74 and 3 at 1.75 Å), 2 Ca at 3.05 Å and 2 Sr at 3.07 Å"}, "lowest_mixture_of_other_formulas": [{"formula": "SrCaB12", "space_group": "Fm-3m", "share_of_atoms": 0.667, "formation_energy_eV_per_atom": -0.501, "structure_is_from": "Alexandria"}, {"formula": "CaB6", "space_group": "Pm-3m", "share_of_atoms": 0.333, "formation_energy_eV_per_atom": -0.477, "structure_is_from": "the Materials Project"}], "energy_above_that_mixture_meV_per_atom": 0}, "notes_on_the_results": {"notes": ["The states at the Fermi level are averaged over about 0.1 eV. The mesh of k-points doesn't resolve so few, so they and the Sommerfeld coefficient are only rough.", "The relaxed crystal is itself among the listed phases, one built by analogy with a form of Ba₂SrB₁₈.", "No moments survive from a start with parallel spins.", "Any gap is under 0.05 eV, as the valence and conduction bands touch or nearly do.", "Its bands, in r²SCAN, touch or overlap only slightly, and that functional can close a real gap."]}, "run_times": {"relaxation_and_ground_state": ["The learned potential PET-MAD, first guess at the structure, which DFT may not use (21 atoms): 13 s on 4 vCPUs (AMD EPYC).", "r²SCAN single point, 3 runs (21 atoms): from 10 s (144 k-points, light settings) to 14 s (144 k-points, spin-polarised, light settings) on 4 vCPUs (AMD EPYC), summing to 35 s.", "r²SCAN single point (21 atoms, 392 k-points): 8 s on 16 vCPUs (AMD EPYC).", "r²SCAN relaxation, 2 runs (21 atoms): 7 s (243 k-points, 3 steps) and 8 s (100 k-points, 6 steps) on 16 vCPUs (AMD EPYC).", "r²SCAN single point with band energies, 4 runs (21 atoms, 196 k-points): from 8 s (bands at 33 k-points) to 14 s (bands at 350 k-points) on 16 vCPUs (AMD EPYC), summing to 40 s.", "Together these used 20 vCPU-minutes."]}}